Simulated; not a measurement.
{"formula": "La2YRh", "space_group": "Pnma", "property": "plasma frequency and Fermi velocity", "method": {"name": "r²SCAN", "program": "The DFT code and BoltzTraP2 26.3.1", "known_error": "In our tests on 28 metals, its plasma frequencies missed the measured ones by 13% in the median and were mostly too high, most of all in the magnets Fe and FeSn, at 1.7 and 2.6 times the measured."}, "notes": ["BoltzTraP2 interpolated the bands from 1364 irreducible k-points. The sums over the Fermi surface are at 300 K, without spin–orbit coupling. The plasma frequency is Drude's, unscreened. All electrons are taken to have one mean free path λ, which isn't calculated. Correlations that make electrons heavier are left out.", "These are the figures of the magnetic order that is given, and can change much with that order."], "caution": "The crystal's structure or ground state is in some doubt; see the notes after the results.", "structure": {"cell": {"a": 7.315, "b": 10.304, "c": 6.429}, "sites": [["La", "8d", 0.1681, 0.0694, 0.1752], ["Y", "4c", 0.0431, 0.25, 0.6607], ["Rh", "4c", 0.3754, 0.25, 0.4335]], "relaxed_in": "r²SCAN", "starting_structure": "a calculated one from the Alexandria database"}, "values": {"plasma_frequency_eV": 1.94, "rms_fermi_velocity_1e5_m_per_s": 2.25, "resistivity_times_mean_free_path_1e-16_ohm_m2": 31.3, "lowest_plasma_frequency_eV": 1.82, "highest_plasma_frequency_eV": 2.1, "resistivity_times_mean_free_path_along_best_axis_1e-16_ohm_m2": 27.8, "resistivity_times_mean_free_path_along_worst_axis_1e-16_ohm_m2": 35.3, "spin_polarisation_of_current_percent": 3}, "ground_state": {"method": "r²SCAN", "program": "dft", "energy_above_hull_meV_per_atom": 22, "magnetic_order": "ferromagnetic", "kind_of_order_is_decided_in_this_method": false}, "notes_on_the_results": {"notes": ["The plasma frequency is 2.10 eV along a, 1.90 along c and 1.82 along b, with a root mean square of 1.94.", "The resistivity times λ is 27.8 × 10⁻¹⁶ Ω m² along a, 31.9 along c and 35.3 along b, with a harmonic mean of 31.3.", "The mean plasma frequency is 1.39 eV for the majority spin and 1.35 eV for the minority spin, which add in squares. In these sums the two spins have 0.44 and 0.42 states per eV and atom, with root-mean-square velocities of 2.26 and 2.25 × 10⁵ m/s. With one relaxation time, the current's spin polarisation is 3%, in favour of the majority spin.", "The remaining notes are on the crystal's structure and ground state.", "The magnetic order is undecided, since a rougher run with opposed spins, which are slight within the atomic spheres, ended near or below parallel spins and wasn't followed up. DFT often gives a metal weak moments that the real one lacks, so this one's may not be real."]}, "run_times": {"this_property": ["r²SCAN single point with band energies, 12 runs (16 atoms, 200 k-points, spin-polarised): from 66 s (bands at 42 k-points) to 2.8 min (bands at 320 k-points) on 16 vCPUs, summing to 23 min.", "BoltzTraP2, band interpolation and Boltzmann transport, 5 runs (16 atoms): from 5 s (27 bands, 42 irreducible k-points) to 20 s (27 bands, 1,364 irreducible k-points) on 4 vCPUs (AMD EPYC), summing to 43 s.", "Together these used 6.3 vCPU-hours."]}}